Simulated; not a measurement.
{"material": "amorphous In₆₈Ga₂₁Zn₁₁ oxide", "family": "amorphous oxide semiconductors", "design": {"base": "In", "second": "Ga", "second_percent": 21, "third": "Zn", "third_percent": 11, "fourth": null, "fourth_percent": 0}, "nominal_atomic_percent": {"Ga": 8.59, "In": 27.81, "O": 59.1, "Zn": 4.5}, "method": "One cell of this glass, which learned potentials quenched from the melt and DFT then relaxed. One cell's values scatter about the glass's. Springs kept the hot anions from pairing. So fast a quench leaves more disorder than a real glass has, and the composition may really crystallise or unmix. VASP then calculated the cells in r²SCAN+rVV10 at one k-point, without spin. A cell counts as relaxed if no force is over 0.15 eV/Å. A learned potential proposes how the ions follow a strain or a field, and directions in which it slides are pinned. That can leave one cell's modulus a fifth too high. The moduli are Voigt's averages, an upper bound. Neighbours are counted within 1.32 times the cation's usual distance to its three nearest anions, and their means are over the cations. The mean bond length averages each kind of bond's median. The formation energy is from the elements' crystals and molecules, whose runs had their own cutoff and k-meshes, with no correction. The electrons' responses are plain r²SCAN's. ε∞ is from our DFT code, by perturbation theory on a 3×3×3 mesh, with the cells as VASP had relaxed them. The ions' part of κ is VASP's, with Born charges from a finite field at one k-point. The spectrum is VASP's, of independent electrons on a 3×3×3 mesh, with the empty bands raised by HSE06's shift. Tauc's line is fitted where α is 30,000 to 200,000 per cm, and no gap is given where it ends well below the cells' lowest transitions. The index is at 633 nm, from our DFT code's ε∞, with that spectrum's dispersion.", "check_against_measurements": {"summary": "Against measurements on dense films and bulk glasses of oxides and oxynitrides, this method's mean error, and its root-mean-square error in a change, were: density 1% low and 5% (45 cases); Young's modulus 18% low and 21% (29 cases); index 1% high and 3% (34 cases); dielectric constant κ 3% low and 37% (76 cases); Tauc gap 13% low and 23% (31 cases, and 1 with no value). Over amorphous materials of all sorts, they were 1% high and 2% for 50 bond lengths, and 1% high and 13% for 53 coordination numbers. No formation energy or thermal conductivity was compared. Those cases had ε∞ from VASP's finite field at one k-point, so the index and κ with our DFT code's ε∞ haven't been compared with measurements.", "properties": {"density": {"bar": "met", "least_change_taken_as_resolved": "12%"}, "Young's modulus": {"bar": "missed, with an error in a change of 21% (23% among films), against a bar of 11% and 64% for predicting no change", "least_change_taken_as_resolved": "26%"}, "refractive index": {"bar": "missed, with an error in a change of 4.1% among films, against a bar of 3.5% and 19% for predicting no change", "least_change_taken_as_resolved": "7%"}, "dielectric constant κ": {"bar": "missed, with an error in a change of 37% (45% among films), against a bar of 15% and 90% for predicting no change", "least_change_taken_as_resolved": "57%"}, "mean bond length": {"bar": "missed, with an error in a change of 2.7% among films, against a bar of 2% and 22% for predicting no change", "least_change_taken_as_resolved": "4%"}, "mean coordination number": {"bar": "missed, with an error in a change of 13% (15% among films), against a bar of 10% and 69% for predicting no change", "least_change_taken_as_resolved": "17%"}}}, "atoms_in_the_cell": {"Ga": 8, "In": 28, "O": 59, "Zn": 5}, "density_g_per_cm3": 6.572, "youngs_modulus_gpa": 112.01, "mean_coordination": 5.293, "mean_bond_length_angstrom": 2.096, "formation_energy_ev_per_atom": -1.816, "static_dielectric_constant": 15.73, "refractive_index": 2.159, "bulk_modulus_gpa": 114.242, "shear_modulus_gpa": 41.901, "electronic_dielectric_constant": 4.385, "hse06_gap_between_levels_at_gamma_ev": 2.093, "failures": [], "structure_from_the_learned_potential": {"cubic_cell_side_angstrom": 10.86, "positions_angstrom": {"Ga": [[6.58, 10.223, 10.089], [9.158, 8.67, 8.455], [8.217, 4.534, 5.215], [4.954, 8.275, 6.416], [9.283, 3.94, 10.231], [2.784, 8.759, 4.26], [5.97, 2.776, 3.882], [1.249, 8.959, 8.583]], "In": [[6.859, 2.751, 9.001], [0.379, 6.692, 4.098], [8.739, 2.521, 2.42], [10.099, 5.879, 7.438], [6.086, 4.782, 0.969], [8.632, 1.132, 5.287], [5.077, 1.361, 1.167], [6.564, 5.711, 7.509], [9.622, 0.896, 8.531], [3.194, 6.569, 1.856], [2.947, 1.457, 3.517], [0.211, 10.164, 3.305], [3.94, 0.198, 8.725], [4.66, 7.445, 9.687], [8.277, 8.164, 5.075], [2.899, 9.779, 1.006], [5.718, 10.504, 4.486], [3.824, 3.809, 9.742], [0.996, 4.517, 1.69], [8.271, 10.122, 1.687], [2.463, 6.094, 6.662], [1.281, 0.383, 6.328], [0.634, 1.653, 0.912], [6.029, 7.95, 2.04], [4.112, 3.029, 6.475], [0.51, 3.121, 5.027], [1.23, 2.873, 8.781], [0.1, 7.705, 0.646]], "O": [[7.657, 4.755, 10.109], [5.151, 10.074, 6.663], [4.008, 7.261, 7.642], [3.579, 0.576, 10.814], [5.457, 3.972, 8.011], [10.613, 4.592, 9.103], [8.884, 7.54, 7.056], [5.006, 9.439, 9.478], [9.291, 3.181, 4.501], [10.592, 0.71, 4.86], [3.278, 2.175, 8.267], [7.34, 6.454, 1.332], [8.064, 10.089, 8.87], [0.177, 2.048, 7.148], [3.828, 4.908, 5.67], [7.317, 3.953, 2.467], [4.373, 5.615, 10.768], [4.564, 2.805, 2.652], [5.056, 1.684, 5.161], [5.952, 0.882, 8.906], [1.595, 6.205, 0.438], [10.108, 9.193, 1.676], [6.277, 7.022, 5.854], [6.578, 7.106, 8.967], [4.278, 8.149, 0.903], [0.435, 1.197, 9.783], [1.918, 7.559, 5.309], [2.43, 4.681, 8.35], [1.676, 0.295, 2.05], [7.191, 8.83, 0.37], [2.113, 10.433, 4.57], [4.436, 0.003, 2.763], [0.459, 5.159, 5.815], [4.569, 8.557, 4.548], [1.951, 3.33, 0.023], [6.924, 0.552, 0.694], [7.643, 10.129, 5.629], [9.729, 0.818, 2.04], [5.483, 3.039, 10.76], [10.24, 8.528, 4.394], [1.007, 7.131, 8.059], [8.742, 6.118, 4.429], [10.384, 6.144, 2.136], [1.995, 5.54, 3.208], [10.557, 9.829, 7.972], [9.64, 7.482, 9.817], [5.083, 6.113, 2.715], [8.681, 2.259, 9.801], [8.362, 4.72, 7.044], [1.6, 8.856, 10.381], [8.044, 1.574, 7.201], [1.137, 2.766, 2.949], [7.161, 9.129, 3.279], [7.266, 1.385, 3.647], [10.077, 3.495, 1.004], [2.107, 8.396, 2.548], [2.37, 10.12, 7.697], [2.338, 2.178, 5.456], [6.425, 4.17, 5.027]], "Zn": [[1.37, 5.832, 9.497], [5.189, 5.726, 4.591], [7.85, 6.974, 10.402], [8.57, 5.715, 2.542], [6.835, 10.796, 7.355]]}}, "structure_relaxed_by_dft": {"cubic_cell_side_angstrom": 10.842, "positions_angstrom": {"Ga": [[6.572, 10.22, 10.082], [9.148, 8.656, 8.445], [8.195, 4.511, 5.227], [4.949, 8.255, 6.391], [9.253, 3.944, 10.215], [2.788, 8.741, 4.243], [5.958, 2.779, 3.832], [1.257, 8.935, 8.561]], "In": [[6.857, 2.745, 8.935], [0.379, 6.683, 4.096], [8.714, 2.503, 2.401], [10.085, 5.853, 7.439], [6.074, 4.773, 0.945], [8.63, 1.128, 5.287], [5.064, 1.367, 1.134], [6.585, 5.723, 7.552], [9.599, 0.895, 8.521], [3.194, 6.543, 1.863], [2.963, 1.452, 3.524], [0.224, 10.139, 3.295], [3.925, 0.209, 8.704], [4.634, 7.45, 9.679], [8.265, 8.144, 5.083], [2.925, 9.774, 1.007], [5.728, 10.491, 4.457], [3.827, 3.801, 9.708], [0.981, 4.507, 1.689], [8.26, 10.111, 1.7], [2.455, 6.083, 6.658], [1.275, 0.384, 6.317], [0.657, 1.643, 0.907], [6.017, 7.93, 2.068], [4.11, 3.031, 6.448], [0.512, 3.129, 5.003], [1.218, 2.862, 8.761], [0.13, 7.699, 0.666]], "O": [[7.628, 4.774, 10.044], [5.13, 10.064, 6.625], [3.991, 7.265, 7.636], [3.532, 0.618, 10.783], [5.441, 3.984, 7.988], [10.604, 4.583, 9.098], [8.864, 7.506, 7.058], [4.967, 9.446, 9.509], [9.268, 3.166, 4.484], [10.581, 0.697, 4.849], [3.267, 2.175, 8.239], [7.319, 6.434, 1.335], [8.06, 10.082, 8.869], [0.143, 2.046, 7.137], [3.816, 4.909, 5.656], [7.262, 3.91, 2.458], [4.362, 5.611, 10.739], [4.531, 2.799, 2.615], [4.988, 1.672, 5.09], [5.935, 0.882, 8.892], [1.602, 6.191, 0.45], [10.096, 9.191, 1.653], [6.289, 7.004, 5.861], [6.568, 7.156, 8.97], [4.271, 8.128, 0.927], [0.432, 1.178, 9.769], [1.922, 7.55, 5.308], [2.423, 4.67, 8.324], [1.69, 0.29, 2.053], [7.166, 8.826, 0.399], [2.141, 10.424, 4.569], [4.446, 10.81, 2.711], [0.455, 5.152, 5.804], [4.586, 8.518, 4.5], [1.944, 3.331, 0.017], [6.93, 0.577, 0.706], [7.652, 10.108, 5.644], [9.728, 0.813, 2.047], [5.491, 3.035, 10.718], [10.221, 8.518, 4.396], [1.005, 7.106, 8.047], [8.737, 6.099, 4.439], [10.364, 6.138, 2.137], [1.99, 5.517, 3.212], [10.545, 9.815, 7.937], [9.645, 7.477, 9.818], [5.077, 6.078, 2.714], [8.657, 2.255, 9.793], [8.349, 4.689, 7.062], [1.633, 8.832, 10.361], [8.009, 1.591, 7.191], [1.137, 2.759, 2.943], [7.17, 9.103, 3.298], [7.243, 1.353, 3.647], [10.038, 3.501, 1.014], [2.062, 8.374, 2.538], [2.376, 10.099, 7.67], [2.32, 2.185, 5.463], [6.399, 4.141, 5.03]], "Zn": [[1.384, 5.814, 9.494], [5.191, 5.723, 4.595], [7.853, 6.988, 10.404], [8.549, 5.702, 2.549], [6.813, 10.773, 7.34]]}}, "run_times": ["r²SCAN response to a field in our DFT code, 4 runs (98 to 100 atoms): 26 to 33 s each on one H100."]}